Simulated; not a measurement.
{"formula": "CuGaSe2", "space_group": "I-42d", "property": "a calculation that gave no result", "of": "the paramagnet's gap, local moments and mass enhancement, from its d electrons' repulsion", "method": {"name": "DFT+DMFT, starting from the crystal as relaxed in r²SCAN", "program": "Quantum ESPRESSO 7.5", "settings": {"double_counting": "fixed", "bands": "pbesol", "kelvin": 600, "anion_u": true}, "in_general": "Dynamical mean-field theory solves open d shells' density–density repulsion by quantum Monte Carlo, without magnetic order, spin–orbit coupling or correlations between atoms. It starts from DFT, with a fixed U lowering anions' p levels. U is from linear response (±0.5 eV), and J 70% of the atom's. Gaps are mostly within 1 eV of measurement (Fe₂O₃'s is nearly doubled), γ within about threefold. Some Mott insulators stay metallic. This calculation starts from PBEsol's bands. In our tests its gaps on r²SCAN's and PBEsol's bands differed by up to about 0.8 eV, either way. On r²SCAN's its γ was lower in 9 of 10 metals, typically by 15%, and so further below measurement in 8. On r²SCAN's bands over a third of the high-spin oxides of Mn, Fe and Co didn't settle, and so got no values. On PBEsol's, the fluoride MnF₂'s gap is 2 to 4 eV too narrow. Quantum ESPRESSO gives the bands and U. TRIQS gives the orbitals and lattice sums, and w2dynamics the Monte Carlo, which TRIQS repeats. Our own scripts run the loop, fit the self-energy, and derive gaps, masses and γ."}, "notes": ["Its times may leave out other runs that it had begun."], "structure": {"cell": {"a": 5.608, "c": 11.097}, "sites": [["Cu", "4a", 0, 0, 0], ["Ga", "4b", 0, 0, 0.5], ["Se", "8d", 0.2464, 0.25, 0.125]], "relaxed_in": "r²SCAN", "starting_structure": "a measured one from the Crystallography Open Database"}, "notes_on_the_results": {"notes": ["In PBEsol without spin, the d shell of Cu has under 0.25 states in the nearest 1.5 eV of the filled bands or of the empty ones. That is this method's cut-off, so it finds no open shell to correlate."]}, "run_times": {"this_calculation": ["Quantum ESPRESSO, PBEsol ground state with its orbital projections (8 atoms): 31 s on 16 vCPUs (Intel Xeon)."]}}